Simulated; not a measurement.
{"formula": "PrPdSn", "space_group": "Pnma", "property": "optical response and colour of a metal", "method": {"name": "r²SCAN", "program": "our DFT code", "known_error": "In our tests on 21 metals, its reflectance near 633 nm missed the measured one by 4 percentage points in the median, but by 19 to 28 in copper, TiN and AuAl₂, and in an earlier test by 38 in VN."}, "notes": ["The spectrum is that of independent particles, without local fields or spin–orbit coupling. The free electrons' damping isn't calculated, but taken as 0.1 eV. The transitions between bands are smeared by 0.1 eV, and their lifetimes, which would smooth peaks and dips, are left out.", "A reflectance is a flat surface's at normal incidence, and the colour is that of its mirror reflection in daylight. They and ε are means over polarisations. The film is free-standing and has that mean ε, and the sunlight is AM1.5G. The sphere is far smaller than the wavelength, and a value for a range is a mean over photon energy.", "The 4f electrons of Pr are held in the core, so every transition from or to them is missing.", "The lowest plasmon is taken as the first energy at which ε₁ rises through zero with an ε₂ under 2, or under 5 if that zero is sharp. The strongest peak of energy loss can lie far higher. Over 8 eV ε₁ often grazes zero, so the plasmon can be many eV wide, and another zero could have counted. Its energy hasn't been tested against measurement.", "The remaining notes are on the crystal's structure and ground state.", "Pr is calculated as trivalent, with its 4f electrons held in the core, so their moment and levels are left out. Its PAW file is pslibrary's, regenerated with an added f projector that was set by agreement with VASP.", "The ground state's values with spin–orbit coupling are our DFT code's without it, plus the changes that VASP finds in r²SCAN, since our DFT code can't add it with our PAW files that hold 4f electrons in the core."], "values": {"unscreened_plasma_energy_of_free_electrons_eV": 3.22, "least_unscreened_plasma_energy_over_polarisations_eV": 2.88, "polarisation_of_plasmon_and_onset": "along b", "lowest_plasmon_eV": 12.99, "interband_onset_eV": null, "reflectance_percent": {"450 nm": 39, "550 nm": 42, "633 nm": 44, "650 nm": 44}, "permittivity_at_633_nm": {"ε1": 2.6, "ε2": 13}, "interband_ε2": {"0.5 eV": 35, "0.75 eV": 21, "1 eV": 23, "1.25 eV": 24, "1.5 eV": 17, "2 eV": 13, "3 eV": 10, "5 eV": 7.4}, "colour_CIELAB": {"L*": 71, "a*": 1, "b*": 4, "C*": 4}, "sunlight_absorbed_by_an_opaque_piece_percent": 50, "daylight_through_a_10_nm_film_percent": 35, "width_of_hyperbolic_range_eV": 0.0, "absorption_of_a_small_sphere_in_water_um2_per_um3": {"400 to 700 nm": 17, "700 to 1350 nm": 7.6}, "mean_interband_ε2_from_800_to_2500_nm": 23}, "structure": {"cell": {"a": 7.588, "b": 4.726, "c": 7.999}, "sites": [["Pr", "4c", -0.0124, 0.25, 0.2019], ["Pd", "4c", 0.1971, 0.25, 0.5836], ["Sn", "4c", 0.3115, 0.25, 0.9119]], "relaxed_in": "r²SCAN", "starting_structure": "a measured one from the Crystallography Open Database"}, "ground_state": {"method": "r²SCAN", "program": "our DFT code", "energy_above_hull_meV_per_atom": 0, "magnetic_order_without_4f_moments": "none"}, "notes_on_the_results": {"notes": ["The free electrons' plasma energy is 3.22 eV (2.9 along a, 3.7 along b and 3.0 along c). The plasmon is given for light polarised along b, where the crystal conducts best. That polarisation's ε₁ first rises through zero at 1.71 eV, but with an ε₂ of 9.2 that is too damped to count as a plasmon. The lowest zero that is sharp, or has little loss, is the plasmon at 12.99 eV.", "Up to 8 eV, the mean ε₂ of the transitions between bands has a local peak of 13 at 4.0 eV. For light polarised along b, the ε₂ of the transitions between bands is already over 1 at 0.3 eV, the lowest energy that is looked at, so no onset is given. A clear window, in which it stays under 1 just above the plasmon, is looked for only where the plasmon lies under 5 eV.", "At 633 nm, by axis, ε is −1.4 + 13i along a, 3.9 + 8.7i along b and 5.4 + 18i along c. Depending on the polarisation, it reflects 49% along a, 34% along b and 48% along c, a contrast of 15 points.", "The absorption of a small sphere of it in water has no strong, clear peak between 0.5 and 5 eV, but rises to 68 μm² per μm³ by 5 eV. The sphere's plasmon needs ε₁ near −3.5 and a small ε₂.", "From 0.70 eV to 2.29 eV, ε₁ is negative for one polarisation and positive for another, and that is the widest of several such stretches. But to count as hyperbolic it has to be larger in size than ε₂ in both, and no such range is 0.05 eV wide. Within that stretch it comes nearest at 0.86 eV, where ε is 10 + 24i along a, −8.7 + 21i along b and −6.6 + 18i along c."]}, "run_times": {"this_property": ["Our DFT code, r²SCAN single point with independent-particle optics (12 atoms, 224 k-points, 112-point k-mesh for the optics, 208 bands, k·p interpolation between the k-points): 3.1 min on 4 vCPUs (AMD EPYC)."]}}